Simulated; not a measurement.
{"formula": "NaLaFeWO6", "space_group": "P2_1", "property": "band gap and magnetic moments under pressure", "method": {"name": "r²SCAN+U (U = 2.5 eV on Fe and 3 eV on W), from cells of slightly less and more volume with the shape and atoms relaxed, at 0 K", "program": "dft", "known_error": "In our tests of r²SCAN on nine mostly stiff crystals without moments, the gap's dE/d ln V was on average 1.0 eV from the measured one and its dE/dP 7 meV per GPa, though a soft crystal's error per GPa can be many times that, and those tests say nothing of a magnet's slopes."}, "notes": ["The slopes leave out spin–orbit coupling, which can change them.", "The remaining notes are on the crystal's structure and ground state.", "In our tests on oxides, the gap in r²SCAN with a U missed measured ones by 0.5 eV on average, and was about as often too wide as too narrow.", "With spin–orbit coupling a gap in r²SCAN+U is usually too narrow, so it needn't be nearer the real one than the gap without.", "r²SCAN+U can choose the wrong magnetic order, or give one to a crystal that really has none."], "caution": "Some of these results are doubtful; see the notes after them.", "values": {"gap_slope_with_pressure_meV_per_GPa": -29.5, "gap_slope_with_log_volume_eV": 3.85, "least_direct_gap_slope_with_log_volume_eV": null, "log_moment_slope_with_log_volume": 0.01, "hydrostatic_bulk_modulus_GPa": 131}, "structure": {"cell": {"a": 5.594, "b": 5.629, "c": 7.818, "beta": 90.08}, "sites": [["Na", "2a", 0.2411, 0, 0.4997], ["La", "2a", 0.2555, 0.9378, -0.0006], ["Fe", "2a", 0.2506, 0.47, 0.2545], ["W", "2a", 0.2489, 0.4728, 0.7312], ["O", "2a", 0.0198, 0.777, 0.2804], ["O", "2a", 0.0629, 0.7508, 0.718], ["O", "2a", 0.1717, 0.4879, 0.9963], ["O", "2a", 0.3349, 0.4523, 0.507], ["O", "2a", 0.4556, 0.2117, 0.8018], ["O", "2a", 0.485, 0.1786, 0.1981]], "relaxed_in": "r²SCAN+U (U = 2.5 eV on Fe and 3 eV on W)", "starting_structure": "a calculated one from the Materials Project"}, "ground_state": {"method": "r²SCAN+U", "program": "dft", "energy_above_hull_meV_per_atom": 0, "band_gap_eV": 1.99, "band_gap_with_spin_orbit_eV": 1.88, "magnetic_order": "antiferromagnetic"}, "notes_on_the_results": {"notes": ["With 2% less and more volume (steps of 0.02 in ln V), and the shape and atoms relaxed, in the same magnetic order, the pressure changes by +2.74 and −2.48 GPa, which is a bulk modulus of 131 GPa. Each 1% of volume changes a by 0.30%, b by 0.40% and c by 0.30%, and the angles too.", "The r²SCAN+U gap changes by −76 meV when squeezed and by +78 meV when stretched, so dE/d ln V is 3.85 eV and dE/dP is −29.5 meV per GPa.", "The least direct gap changes by −65 meV when squeezed and by +76 meV when stretched. Those make no single slope. The squeezed side alone gives a dE/d ln V of 3.25 eV and the stretched side 3.78, and neither counts as a result.", "The integral of the spin density's size, which is 0.40 μB per atom, changes by −0.01% when squeezed and by +0.01% when stretched, so d ln m/d ln V is 0.01.", "The remaining notes are on the crystal's structure and ground state.", "The lowest calculated mixture of competing phases rests on the fitted energy of Fe, with which that metal's compounds are usually off by 0.1 eV for each of its atoms, and seldom by over 0.3. Alloys and other metal-rich compounds of Fe are left out in r²SCAN+U, and one of them might lower the mixture.", "The ground state's band edges weren't searched for again with spin–orbit coupling, so its gap with that may be too wide."]}, "run_times": {"this_property": ["r²SCAN+U relaxation in a fixed cell, 7 runs (40 atoms, 80 k-points, spin-polarised): from 2.3 min (4 steps) to 4.3 min (7 steps) on 16 vCPUs (AMD EPYC), summing to 24 min.", "r²SCAN+U single point with band energies, 3 runs (40 atoms, 80 k-points, spin-polarised): from 77 s (bands at 37 k-points) to 2.4 min (bands at 36 k-points) on 16 vCPUs (AMD EPYC), summing to 5.2 min.", "Together these used 7.8 vCPU-hours."]}}